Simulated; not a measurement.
{"fragment": "CH2NH", "formula": "CH3N", "face": "θ-CuAl₂(101)", "about": "Part of a network of reactions for the thermal atomic layer deposition of CuAl2 on itself. The slab was cut from the crystal at rev-vdW-DF2's lattice (a = 6.044, c = 4.870 Å), and is 6.3 Å thick, with its lowest 42% of atoms held and Al and Cu outermost. In rev-vdW-DF2 its surface energy is 20% above that of the lowest face that was tried, (001), at chemical potentials midway between those of the film's equilibria with its two neighbouring solids. In rev-vdW-DF2's tests of this slab with Cl, CO and an adatom, a finer k-mesh than the energies' moved an energy of adsorption by up to 0.03 eV (2.5%), a wider cell (where the site was the same) by 0.01 eV (1.1%), and more held layers by 0.11 eV (10.4%), where the percentages are of those energies' mean size. By rev-vdW-DF2's static energies this ending would take up more Al even at the film's Al-poor limit, so a lone fragment here binds to a face that would probably be partly covered. The film is taken to be this form of the crystal, though it may grow in another, or be amorphous.", "method": "Plane-wave PAW DFT. rev-vdW-DF2 made the structures and vibrations, from starts that learned potentials proposed, and r²SCAN+rVV10, optB88-vdW and RPBE are single points on those structures. optB88-vdW is close kin to rev-vdW-DF2, so their agreement shows little, and RPBE has no dispersion, so it binds large fragments too weakly. A star marks what is adsorbed. Each fragment is alone in its cell on a clean face, where a film that grows is crowded and rough. Energies are electronic, with no zero-point energy unless they say so. The slab is Al48Cu24, with its lowest 30 atoms held, in a cell of 1.41 nm² by 22.5 Å, with a dipole correction. Its k-mesh is 2×2 shifted for structures and 3×3 shifted for energies, which are extrapolated from a Gaussian smearing of 0.2 eV. Each energy had a search for lower electronic states. rev-vdW-DF2's also tested for a magnet, and the other methods have spin only where it found one. Free molecules and solids were relaxed in rev-vdW-DF2 too, in cells and meshes of their own, and each method has one cutoff for them and the slab. Atoms count as bonded within 1.22 times the sum of their covalent radii plus 0.1 Å, and hollows of different stacking aren't told apart. Wavenumbers are with the slab held still, so by the reduced mass the stretch of a bond to one of its atoms is too low, by up to about half where that atom is much the lighter.", "search": "The learned potential PET-MAD relaxed 40 starts, which were made by docking it at random sites. It then tried 16 changes to the lowest. Another learned potential relaxed 96 more starts. DFT relaxed 3 of the proposed structures.", "known_errors": ["Against 9 binding energies of H, O and small molecules on Ru, Rh and Ir, derived from measurements, the mean absolute error was 0.33 eV (29% of the mean size) in rev-vdW-DF2, 0.49 (43%) in r²SCAN+rVV10, 0.33 (29%) in optB88-vdW and 0.29 (25%) in RPBE. In rev-vdW-DF2, all of them were too strong. RPBE's error is mostly that of NH₃ and two alkanes, which it binds too weakly or not at all. In rev-vdW-DF2, 7 differences between them of over 0.2 eV (0.61 on average) were 25% off, and 100% had the right sign. So rev-vdW-DF2 missed our pass mark (0.2 eV and 25%, with differences under 50% off and 85% right in sign). Trends between faces are barely tested. No measured case had a halogen, a precursor or a large ligand, or was on Mo or a compound.", "A random 75 early fragments were searched again, about three times as hard and from another seed. In rev-vdW-DF2 that found a state over 0.1 eV lower (3% of a mean formation energy) in 6 of them, by at most 0.8 eV. The larger ones among them had had about 50 to 65 starts on PET-MAD, where later ones have 112."], "adsorption_energy_eV": {"reaction": "CH2NH(g) → CH2NH*", "rev-vdW-DF2": -1.67, "r²SCAN+rVV10": -1.87, "optB88-vdW": -1.71, "RPBE": -0.96, "range": "0.91 eV, 59% of their mean size (0.20 eV without RPBE)", "signs": "agree"}, "formation_energy_eV": {"reaction": "CH4(g) + NH3(g) → CH2NH* + 2 H2(g)", "rev-vdW-DF2": 0.74, "r²SCAN+rVV10": 0.81, "optB88-vdW": 0.64, "RPBE": 1.5, "range": "0.86 eV, 93% of their mean size (0.17 eV without RPBE)", "signs": "agree"}, "desorption": {"about": "Whole, by detailed balance with an ideal gas, assuming that every collision sticks with no barrier, on 15 sites a nm². It may react sooner. The adsorbate's atoms vibrate harmonically on a rigid slab, with imaginary modes and those under 50 cm⁻¹ raised to that, which understates the entropy of what is loosely bound.", "°C": [200, 300, 400], "rev-vdW-DF2_zero_point_change_on_adsorbing_eV": 0.07, "free_energy_of_adsorption_at_10_Pa_eV": {"rev-vdW-DF2": [-0.31, -0.04, 0.23], "r²SCAN+rVV10": [-0.52, -0.25, 0.02], "optB88-vdW": [-0.36, -0.09, 0.18], "RPBE": [0.39, 0.67, 0.94]}, "log10_rate_constant_per_s": {"rev-vdW-DF2": [0.8, 3.8, 5.8], "r²SCAN+rVV10": [-1.4, 2.0, 4.3], "optB88-vdW": [0.4, 3.4, 5.5], "RPBE": [8.4, 10.0, 11.1], "range": [9.8, 8.0, 6.8], "range_without_RPBE": [2.2, 1.8, 1.5]}}, "in_rev-vdW-DF2": {"bonded": "C to 1 Al; N to 1 Al and 1 Cu", "bonds_to_the_slab_Å": {"C1–Al(s)": [2.01], "N4–Al(s)": [1.91], "N4–Cu(s)": [2.04]}, "own_bonds_Å": {"C1–H2": 1.11, "C1–H3": 1.1, "C1–N4": 1.49, "N4–H5": 1.03}, "bader_charge_e": -1.35, "bader_charges_e": {"C1": -0.34, "H2": -0.0, "H3": 0.0, "N4": -1.35, "H5": 0.34}, "work_function_eV": {"clean": 4.6, "with_it": 4.39}, "d_band_centre_of_the_bonded_atoms_when_clean_eV": -3.3, "largest_move_of_a_slab_atom_Å": 0.54, "wavenumbers_cm-1": "155 254 340 442 513 604 733 958 1065 1144 1255 1414 2880 2939 3335", "poses_and_their_eV_above_it_on_the_structures_mesh": [["C to 1 Al; N to 1 Al and 1 Cu", 0.0], ["C to 1 Al; N to 1 Al and 1 Cu", 0.1], ["C to 1 Al; N to 1 Al and 1 Cu", 0.15]], "structure_Å": "C1 0.00 0.00 1.55; H2 0.43 0.88 2.06; H3 -0.67 -0.51 2.27; N4 1.05 -0.93 1.05; H5 1.55 -1.39 1.82; Al(s) -1.06 0.55 -0.06; Al(s) 2.09 -0.37 -0.45; Cu(s) 0.15 -2.22 -0.25"}, "run_times": ["a search for a fragment's poses with the learned potential PET-MAD (77 atoms): 235 s on 16 vCPUs (Intel Xeon).", "relaxations with a learned potential, and not DFT (77 atoms): 11 s on one shared H100.", "rev-vdW-DF2 relaxation of a slab, 4 runs (72 to 77 atoms): 51 to 88 s each on 16 vCPUs (Intel Xeon).", "rev-vdW-DF2 single point on a slab, with a search for lower electronic states, 3 runs (72 to 77 atoms): 18 to 276 s each on 16 vCPUs (AMD EPYC, Intel Xeon).", "r²SCAN+rVV10 single point on a slab, with a search for lower electronic states, 2 runs (72 to 77 atoms): 141 to 152 s each on 16 vCPUs (AMD EPYC, Intel Xeon).", "optB88-vdW single point on a slab, with a search for lower electronic states, 2 runs (72 to 77 atoms): 28 to 90 s each on 16 vCPUs (AMD EPYC, Intel Xeon).", "RPBE single point on a slab, with a search for lower electronic states, 2 runs (72 to 77 atoms): 21 to 80 s each on 16 vCPUs (AMD EPYC, Intel Xeon).", "rev-vdW-DF2 force constants of an adsorbate by finite differences in the DFT code (77 atoms): 891 s on 16 vCPUs (Intel Xeon)."]}